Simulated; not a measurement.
{"formula": "Ni3Ge2", "space_group": "Pmma", "property": "surface energy and work function", "of": {"face": "(1 0 0)", "termination": "half a plane of NiGe2, with 2 Ni at 1.24 Å beneath it as cut"}, "method": {"name": "r²SCAN on a slab", "program": "dft", "known_error": "In our r²SCAN tests, work functions were 0.2 eV too low on average and up to 0.7 (37 faces of 16 crystals), and five elements' mean surface energies within 21% of measurement; compounds' are untested."}, "notes": ["The slab has no spin, so any moment that Ni would take up at the face is left out.", "The surface stress is rough: in our test on one face of a metal, it went from 0.8 to 1.9 N/m with the mesh and the thickness.", "The cut leaves half of one plane on each side, and a face that ends in a whole plane can have very different values.", "The cut breaks 31.6 Ni–Ge (2.42 to 2.77 Å) and 19.7 Ni–Ni (2.47 to 2.53 Å) bonds per nm², for the two new faces together.", "The slab is bare and stoichiometric. A learned potential (PET-OMat) chose its cut and starting positions, from which r²SCAN relaxed it. A reconstruction may have been missed, and no other thickness was tried."], "caution": "The crystal's structure or ground state is in some doubt; see the notes after the results.", "values": {"surface_energy_J_per_m2": 1.75, "work_function_eV": 4.54, "tensile_surface_stress_averaged_over_directions_N_per_m": 1.4, "outer_atoms_move_out_from_slab_middle_A": {"Ni": -0.15, "Ge": -0.16}}, "structure": {"cell": {"a": 4.941, "b": 3.787, "c": 6.688}, "sites": [["Ni", "2a", 0, 0, 0], ["Ni", "2d", 0, 0.5, 0.5], ["Ni", "2e", 0.25, 0, 0.3291], ["Ge", "2e", 0.25, 0, 0.6796], ["Ge", "2f", 0.25, 0.5, 0.129]], "relaxed_in": "r²SCAN", "starting_structure": "a calculated one from the Open Quantum Materials Database", "slab": {"atoms": 60, "thickness_A": 14.8, "surface_cell": {"a": 3.79, "b": 13.38, "gamma": 90.0}}}, "ground_state": {"method": "r²SCAN", "program": "dft", "energy_above_hull_meV_per_atom": 10, "magnetic_order": "none"}, "notes_on_the_results": {"notes": ["Another cut of this face gives 1.83 J/m², as the mean of its two sides.", "The remaining notes are on the crystal's structure and ground state.", "The crystal lies 10 meV per atom above another structure of this formula, one built by analogy with a form of Ni₃Sn₂, in space group Pnma."]}, "run_times": {"this_property": ["The learned potential PET-OMat, first guess at the structure, which DFT may not use (10 atoms): 8 s on 4 vCPUs (AMD EPYC).", "The learned potential PET-OMat, screening and relaxations of candidate slabs, 4 runs (at most 112 atoms): from 45 s (1 face) to 5.4 min (14 faces) on 16 vCPUs, summing to 8.1 min.", "r²SCAN relaxation in a fixed cell, 5 runs (cell with vacuum): from 31 s (20 atoms, 80 k-points, 4 steps) to 3.6 min (60 atoms, 30 k-points, 5 steps) on 16 vCPUs (Intel Xeon), summing to 9.9 min.", "r²SCAN single point, 10 runs: from 14 s (10 atoms, 1,785 k-points) to 4.6 min (60 atoms, 60 k-points, cell with vacuum) on 16 vCPUs, summing to 12 min.", "Together these used 8.1 vCPU-hours.", "These runs were for 5 cuts of its faces together."]}}